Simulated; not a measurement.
{"property": "binding energies and charge levels of a defect pair", "host": "α-quartz SiO₂", "formula": "SiO2", "space_group": "P3_221", "defect": "As on a site of Si next to an interstitial H", "symbol": "As_Si–H_i", "method": "The defects' values and the gaps are calculated by DFT, and not measured. The main ones are the hybrid HSE06's, with PBE0's and r²SCAN's beside them where those were obtained. The program is the DFT code, a plane-wave PAW code, at 420 eV, with one mean-value k-point in each supercell. In every functional the cell is held at r²SCAN's lattice, and the host's sites and the distances between them are r²SCAN's. At each charge r²SCAN relaxed many starts in the small cell (sites, bonds made or broken, spins and random moves), and the best of those in the main cell. HSE06 then relaxed the best few at the charges that might be stable, with further starts where a carrier might settle on one atom. PBE0, whose gap is wider, relaxed HSE06's lowest states again. Charged cells have Kumagai and Oba's correction (Phys. Rev. B 89, 195205), by our own code, with the static permittivity. Band edges are the perfect crystal's in the same functional, a hybrid's from a coarse mesh plus r²SCAN's change to a fine one, and they aren't shifted to the measured gap. As a check of the size, r²SCAN's lowest structures were relaxed again in the large cell. There is no spin–orbit coupling, dispersion term or vibrational energy. Each run's spin is collinear and fixed. Open shells with no net spin were tried only on dangling bonds in a covalent crystal, or where some moments had turned over by themselves. Holes on separate anions were mostly tried only with parallel spins, so their net spin is undecided.", "known_error": "Against 60 measured levels of pairs, most of them in Si and none a deep one in an oxide, this method's HSE06 missed by 0.09 eV on average and by at most 0.42, so close levels or spins may be in the wrong order, and 14 of the 60 came out metastable or at or beyond a band's edge. Against 18 measured binding energies HSE06 missed by 0.21 eV on average and by at most 0.74, nearly always binding too strongly. Other functionals' values weren't checked against measurements. Levels in wide-gap oxides and nitrides are probably less sure, since they move with the share of exact exchange. The large cell moved about 95% of r²SCAN's levels and bindings by 0.09 eV or less, though it tends to move a layered host's further. Searching 61 defects again, with three times the random moves, found a lower state in HSE06 for 5 of them, by 0.2 to 0.5 eV, and at 7 of 183 stable charges.", "definitions": "The two parts are nearest neighbours of their kinds of site, and an interstitial lies beside its partner or on an atom beside it. A binding energy is the separate parts' energy less the pair's, so it's positive where they attract. At a fixed charge the parts share it in the cheapest way that their counted states allow, which may leave a hole (h⁺) or an electron (e⁻) to the crystal. At a given Fermi level each has its own stable charge, and electrons come and go at that level. A neutral defect is the lowest of its neutral state and its charged ones with their carriers given to the crystal, at the band's edge or self-trapped. Each charge has the lowest sites, shape and spin that were found for it, so a level may join states on unlike sites. Levels are thermodynamic. Stable charges, structures and unlabelled values are HSE06's. A level at or just beyond an edge is of a localised state, and may lie inside the real gap, above all where HSE06's is too narrow. Another functional's values are for the same charges, from its own valence band, and may lie outside its own gap. They're left out where no such state was obtained in it, or its lowest isn't counted. A state isn't counted if a carrier has over 30% of its weight spread on the far half of the atoms, so shallow, hydrogen-like levels are missing, and such a donor or acceptor shows as charged across the gap. Nor is one in which the host breaks down at an extreme charge, by joining its anions with more holes than the parts bring or by further atoms leaving their sites, though most that have a milder charge's shape do count, as do most pairs with v_O at +2. Such states weren't searched in full. A state's energy is its cell's less the perfect cell's, with its electrons exchanged at the valence band's top and no reservoir for its atoms. Its nearest atoms are in Å from its middle. An atom's moment is the spin in its share of the cell, which can be a neighbour's dangling bond's. A small v is a vacancy.", "notes_with_values_in_HSE06_unless_they_name_another_method": ["Some of these results are doubtful; see the notes after them."], "band_gap_eV": {"HSE06": 7.78, "PBE0": 8.55, "r2SCAN": 6.6}, "binding_energies": {"at_fixed_charge": [{"reaction": "As_Si(+1) + H_i(+1) → As_Si–H_i(+2)", "binding_eV": {"HSE06": -1.41, "PBE0": -1.41, "r2SCAN": -1.39, "r2SCAN_in_the_large_cell": -1.37}}, {"reaction": "As_Si(-1) + H_i(+1) → As_Si–H_i(0)", "binding_eV": {"HSE06": 3.27, "PBE0": 3.28, "r2SCAN": 3.25, "r2SCAN_in_the_large_cell": 3.3}}, {"reaction": "As_Si(-1) + H_i(-1) → As_Si–H_i(-2)", "binding_eV": {"HSE06": -0.42, "PBE0": -0.42, "r2SCAN": -0.35, "r2SCAN_in_the_large_cell": -0.23}}], "by_fermi_level_in_HSE06": [{"fermi_level": "the valence band's top", "reaction": "As_Si(+1) + H_i(+1) → As_Si–H_i(+2)", "binding_eV": {"HSE06": -1.41}}, {"fermi_level": "mid-gap", "reaction": "As_Si(+1) + H_i(+1) + 2 e⁻ → As_Si–H_i(0)", "binding_eV": {"HSE06": 2.28}}, {"fermi_level": "the conduction band's bottom", "reaction": "As_Si(-1) + H_i(-1) → As_Si–H_i(-2)", "binding_eV": {"HSE06": -0.42}}], "between_neutral_defects_in_HSE06": {"binding_eV": {"HSE06": 4.51}, "with_their_carriers_in_the_crystal": []}}, "stable_charges_in_HSE06": [2, 0, -2], "charge_transition_levels": [{"transition": "(+2/0)", "above_valence_band_eV": {"HSE06": 2.05, "PBE0": 2.44, "r2SCAN": 1.15, "r2SCAN_in_the_large_cell": 1.14}, "below_conduction_band_in_HSE06_eV": 5.74}, {"transition": "(0/-2)", "above_valence_band_eV": {"HSE06": 6.97, "PBE0": 7.37, "r2SCAN": 6.0, "r2SCAN_in_the_large_cell": 5.97}, "below_conduction_band_in_HSE06_eV": 0.81}], "levels_of_metastable_charges_between": [{"transition": "(+2/+1)", "above_valence_band_eV": {"HSE06": 2.27, "r2SCAN": 1.25}, "below_conduction_band_in_HSE06_eV": 5.52}, {"transition": "(+1/0)", "above_valence_band_eV": {"HSE06": 1.82, "r2SCAN": 1.04}, "below_conduction_band_in_HSE06_eV": 5.96}, {"transition": "(0/-1)", "above_valence_band_eV": {"HSE06": 7.15, "r2SCAN": 6.17}, "below_conduction_band_in_HSE06_eV": 0.63}, {"transition": "(-1/-2)", "above_valence_band_eV": {"HSE06": 6.79, "r2SCAN": 5.84}, "below_conduction_band_in_HSE06_eV": 0.99}], "parts_alone": {"As_Si": {"stable_charges_in_HSE06": [1, -1], "charge_transition_levels": [{"transition": "(+1/-1)", "above_valence_band_eV": {"HSE06": 4.39, "PBE0": 4.78, "r2SCAN": 3.46, "r2SCAN_in_the_large_cell": 3.47}, "below_conduction_band_in_HSE06_eV": 3.39}], "levels_of_metastable_charges_between": [{"transition": "(+1/0)", "above_valence_band_eV": {"HSE06": 4.45, "PBE0": 4.84, "r2SCAN": 3.43, "r2SCAN_in_the_large_cell": 3.41}, "below_conduction_band_in_HSE06_eV": 3.34}, {"transition": "(0/-1)", "above_valence_band_eV": {"HSE06": 4.33, "PBE0": 4.72, "r2SCAN": 3.5, "r2SCAN_in_the_large_cell": 3.53}, "below_conduction_band_in_HSE06_eV": 3.45}]}, "H_i": {"stable_charges_in_HSE06": [1, -1], "charge_transition_levels": [{"transition": "(+1/-1)", "above_valence_band_eV": {"HSE06": 5.12, "PBE0": 5.52, "r2SCAN": 4.2, "r2SCAN_in_the_large_cell": 4.21}, "below_conduction_band_in_HSE06_eV": 2.66}], "levels_of_metastable_charges_between": [{"transition": "(+1/0)", "above_valence_band_eV": {"HSE06": 5.57, "PBE0": 5.96, "r2SCAN": 4.54, "r2SCAN_in_the_large_cell": 4.53}, "below_conduction_band_in_HSE06_eV": 2.21}, {"transition": "(0/-1)", "above_valence_band_eV": {"HSE06": 4.68, "PBE0": 5.08, "r2SCAN": 3.87, "r2SCAN_in_the_large_cell": 3.89}, "below_conduction_band_in_HSE06_eV": 3.11}]}}, "states": [{"method": "HSE06", "charge": 2, "stable_for_fermi_levels_eV": [0.0, 2.05], "net_spin_μB": 0, "structure": "One Si lies between the sites, with 4 O at 1.58 to 1.82 Å. One As lies on a 4-fold site of Si, with 4 O at 1.66 to 1.69 Å. One H lies between the sites, with 1 O at 0.97 Å. A 4-fold site of Si is empty, 1.43 Å from the Si, 3.13 Å from the As and 1.97 Å from the H.", "energy_eV": {"HSE06": -4235.389}, "of_which_Kumagai_Oba_correction_eV": 1.458, "nearest_atoms": ["Si 1.62 -0.74 1.38", "As -1.90 -0.08 -1.40", "H -0.34 1.16 -0.41", "O -0.37 0.25 -0.76", "O 2.37 -0.67 -0.01", "O 0.50 -1.86 1.44", "O 1.02 0.66 1.85", "O -1.82 -1.23 -2.60", "O -2.47 1.37 -1.98", "O -2.86 -0.67 -0.18", "O 2.92 -1.08 2.60"], "next_state_found": {"method": "HSE06", "higher_by_eV": {"HSE06": 0.13}, "net_spin_μB": 0, "structure": "One As lies on a 4-fold site of Si, with 4 O at 1.64 to 1.80 Å. One H lies between the sites, with 1 O at 1.04 Å. Those two atoms are 2.42 Å apart."}}, {"method": "HSE06", "charge": 1, "stable_for_fermi_levels_eV": null, "net_spin_μB": 1, "structure": "One As lies on a 4-fold site of Si, with 4 O at 1.71 to 2.21 Å. One H lies between the sites, with 1 O at 0.98 Å. Those two atoms are 2.73 Å apart. Its largest moments, in μB, are 0.40 on As, 0.20 on O, 0.18 on O and 0.10 on O.", "energy_eV": {"HSE06": -4233.122}, "of_which_Kumagai_Oba_correction_eV": 0.44}, {"method": "HSE06", "charge": 0, "stable_for_fermi_levels_eV": [2.05, 6.97], "net_spin_μB": 0, "structure": "One As lies between the sites, with 3 O at 1.76 to 1.78 Å. One H lies between the sites, with 1 O at 0.96 Å. A 4-fold site of Si is empty, 1.46 Å from the As and 1.34 Å from the H. Those two atoms are 2.68 Å apart.", "energy_eV": {"HSE06": -4231.297}, "of_which_Kumagai_Oba_correction_eV": 0, "nearest_atoms": ["As 0.28 -1.28 0.40", "H -0.42 1.24 -0.18", "O -0.18 1.82 -0.91", "O -1.05 -0.15 0.71", "O 1.54 -0.05 0.62", "O 0.21 -1.18 -1.36", "Si -1.28 2.14 -2.03"], "next_state_found": {"method": "HSE06", "higher_by_eV": {"HSE06": 0.13}, "net_spin_μB": 0, "structure": "One H lies between the sites, with 1 O at 0.96 Å. One As lies between the sites, with 3 O at 1.74 to 1.82 Å. A 4-fold site of Si is empty, 1.57 Å from the H and 1.25 Å from the As. Those two atoms are 2.76 Å apart."}}, {"method": "HSE06", "charge": -1, "stable_for_fermi_levels_eV": null, "net_spin_μB": 1, "structure": "One H lies between the sites, with 1 O at 0.96 Å. One As lies between the sites, with 3 O at 1.87 to 1.98 Å. A 4-fold site of Si is empty, 1.42 Å from the H and 1.14 Å from the As. Those two atoms are 2.55 Å apart. Its largest moments, in μB, are 0.67 on As.", "energy_eV": {"HSE06": -4224.146}, "of_which_Kumagai_Oba_correction_eV": 0.281}, {"method": "HSE06", "charge": -2, "stable_for_fermi_levels_eV": [6.97, 7.78], "net_spin_μB": 0, "structure": "One H lies between the sites, with 1 As at 1.55 Å, 6 O at 2.42 to 2.72 Å and 1 Si at 2.69 Å. One As lies 0.57 Å from a 4-fold site of Si, with 1 H at 1.55 Å and 3 O at 1.84 to 2.03 Å. Those two atoms are 1.55 Å apart.", "energy_eV": {"HSE06": -4217.356}, "of_which_Kumagai_Oba_correction_eV": 1.278, "nearest_atoms": ["H 0.22 -0.72 0.21", "As -0.22 0.72 -0.21", "O 1.39 1.39 0.36", "O 0.57 0.34 -1.96", "O -0.88 0.85 1.70"], "next_state_found": {"method": "HSE06", "higher_by_eV": {"HSE06": 0.15}, "net_spin_μB": 0, "structure": "One H lies between the sites, with 1 O at 1.08 Å. One As lies between the sites, with 2 O at 1.81 to 1.83 Å and 1 Si at 2.48 Å. A 4-fold site of Si is empty, 1.36 Å from the H and 1.72 Å from the As. Those two atoms are 2.93 Å apart."}}], "search": {"charges_tried": [-4, -3, -2, -1, 0, 1, 2], "r2SCAN_relaxations_in_the_small_cell": 469, "r2SCAN_relaxations_in_the_main_cell": 57, "HSE06_relaxations": 27}, "host_crystal": {"lattice": "relaxed in r²SCAN", "primitive_cell_Å": ["4.9208 0.0000 0.0000", "-2.4604 4.2615 0.0000", "0.0000 0.0000 5.4165"], "atoms_Å": ["Si 2.3079 0.0000 3.6110", "Si -1.1539 1.9987 1.8055", "Si 1.3064 2.2628 0.0000", "O -1.0889 3.1153 2.9720", "O 0.3069 1.7608 1.1665", "O 0.7820 3.6469 4.7775", "O 3.2424 0.6146 2.4444", "O 1.3715 1.1462 4.2499", "O 2.7673 2.5007 0.6389"], "static_permittivity_in_r2SCAN_xx_yy_zz": [4.4, 4.4, 4.6], "supercells": {"small": {"atoms": 72, "nearest_image_Å": 10.1}, "main": {"atoms": 144, "nearest_image_Å": 13, "matrix": [[-2, 1, 0], [-2, -3, 0], [2, 1, 2]], "k_point": [0.23, -0.23, -0.25]}, "large": {"atoms": 288, "nearest_image_Å": 16.9}}}, "notes_on_the_results": {"notes_with_values_in_HSE06_unless_they_name_another_method": ["As_Si–H_i(+2) was, in r²SCAN, 0.67 eV lower with its parts further apart, which isn't counted."]}, "run_times": ["search of many r²SCAN relaxations, four at a time, in the small cell, 11 runs (72 to 73 atoms): 710 to 1,469 s each on 16 vCPUs (AMD EPYC).", "r²SCAN relaxation, in the main cell, 58 runs: 29 to 326 s each on 8 vCPUs (AMD EPYC, Intel Xeon).", "HSE06 band edges, in the primitive cell (9 atoms): 14 s on 32 vCPUs (AMD EPYC).", "r²SCAN band edges, in the primitive cell, 2 runs (9 atoms): 5 to 16 s each on 32 vCPUs (AMD EPYC).", "HSE06 relaxation, in the main cell, 28 runs: 5 to 13 s each on one H100.", "r²SCAN relaxation, in the large cell: 27 s on 32 vCPUs (AMD EPYC).", "r²SCAN relaxation, in the large cell, 3 runs: 6 to 7 s each on one H100.", "PBE0 relaxation, in the main cell, 4 runs: 5 to 6 s each on one H100.", "PBE0 band edges, in the primitive cell (9 atoms): 12 s on 32 vCPUs (AMD EPYC)."]}